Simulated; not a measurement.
{"formula": "AgBi2IrO6", "space_group": "R3", "property": "Mössbauer parameters", "of": {"nucleus": "193Ir"}, "method": {"name": "r²SCAN", "program": "dft", "known_error": "These runs use's own PAW data, which differ from the ground state's."}, "notes": ["Spin–orbit coupling is left out, which can move the gradients at and beside Bi and Ir. In our tests it moved some heavy elements' by next to nothing, and Bi's in Bi₂Se₃ by over half.", "The remaining notes are on the crystal's structure and ground state.", "r²SCAN puts Cu's and Ag's filled d levels too high, so such a compound's gap is typically 0.8 to 1.5 eV too narrow, and can close."], "values": {"sites": {"Ir": {"isomer_shift_mm_per_s": -0.75, "quadrupole_splitting_mm_per_s": 0.82, "Vzz_1e21_V_per_m2": 5.32, "asymmetry": 0, "Vzz_axis": "along c"}}}, "structure": {"cell": {"a": 5.768, "c": 14.811}, "sites": [["Ag", "3a", 0, 0, 0], ["Bi", "3a", 0, 0, 0.2277], ["Bi", "3a", 0, 0, 0.7474], ["Ir", "3a", 0, 0, 0.5387], ["O", "9b", 0.0539, 0.3522, 0.1368], ["O", "9b", 0.0704, 0.6734, 0.2898]], "relaxed_in": "r²SCAN", "starting_structure": "a calculated one from the Alexandria database"}, "ground_state": {"method": "r²SCAN", "program": "dft", "energy_above_hull_meV_per_atom": 74, "magnetic_order": "none"}, "notes_on_the_results": {"notes": ["The parameters are for atoms at rest. Velocities are for the γ ray of 73 keV. The splitting has the sign of eQVzz, for the ground level's tabulated quadrupole moment Q of +751 mb (Stone, IAEA, INDC(NDS)-0833, 2021).", "By Löwdin's projections in the DFT code, Ir's d orbitals hold 6.97 electrons, and dxy + dx²−y² − (dxz + dyz)/2 − dz² is +0.01, with z along the axis of Vzz. These counts move charge from anions to cations, so they compare only between sites with like neighbours, and to about 0.03 electron. A positive imbalance makes Vzz more positive, but uneven p orbitals, which aren't counted, often outweigh it.", "The isomer shift is against Ir metal, from the density at the nucleus by a straight line that is fitted to the measured shifts of 7 sites. So few sites make the known error itself unsure, and five of them are complex ions, which we calculated in salts of our own choice."]}, "run_times": {"this_property": ["r²SCAN single point with electric field gradients (10 atoms, 14×14×14 k-mesh): 2.8 min on 4 vCPUs (Intel Xeon).", "r²SCAN single point with electric field gradients on a coarser k-mesh as a check (10 atoms, 11×11×11 k-mesh): 4.7 min on 4 vCPUs (Intel Xeon).", "r²SCAN single point (10 atoms, 9×9×9 k-mesh): 13 s on 16 vCPUs (AMD EPYC).", "Together these used 33 vCPU-minutes."]}}